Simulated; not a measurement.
{"formula": "CaLa2MnO6", "space_group": "R-3", "property": "relaxed structure and formation energy", "method": {"name": "r²SCAN+U (U = 1.7 eV on Mn)", "program": "dft", "known_error": "On oxides and halides with a U in our tests, it missed measured formation enthalpies by 0.03 eV per atom and volumes by 1% on average. Its competing phases and elements may have used any of our builds. Put on one zero, their energies agreed within 0.13 meV per atom in nine of ten, but about one magnetic run in fifty ended in another state."}, "notes": ["A learned potential took the relaxation's first steps, and DFT finished it. No distortion of lower symmetry was looked for, except any that an order of spins or orbitals brings, so the crystal may be unstable against one.", "The hull is built from a list of measured and predicted phases of these elements, in the same method. Most of those were relaxed by a learned potential and then loosely by DFT, which in a few left the potential's cell as it was.", "The energies of the metals with a U, and of O₂, F₂ and Cl₂, each have a shift that is fitted to measured formation enthalpies.", "Through its 6 O, Ca shares faces with 2 La, edges with 6 La, and corners with 6 Mn. Through its 9 O, La shares faces with 1 Ca and 1 Mn, edges with 3 Ca, 6 La and 3 Mn, and corners with 6 La. Through its 6 O, Mn shares faces with 2 La, edges with 6 La, and corners with 6 Ca.", "The formation energy is relative to fcc Ca, double hcp La, Mn's fitted energy and O₂'s fitted energy.", "The relaxed crystal is itself among the listed phases, one from the Materials Project.", "Its gap is called direct or indirect in the zone of the magnetic cell, which is twice as large as the crystal's primitive cell and folds its bands.", "In our tests on oxides, the gap in r²SCAN with a U missed measured ones by 0.5 eV on average, and was about as often too wide as too narrow.", "r²SCAN+U can choose the wrong magnetic order, or give one to a crystal that really has none."], "values": {"formation_energy_eV_per_atom": -3.188, "energy_above_hull_meV_per_atom": 13, "band_gap_eV": 3.06, "gap_is_direct": false, "least_direct_gap_eV": 3.18, "density_g_per_cm3": 5.97, "volume_Å3_per_atom": 13.04, "magnetic_order": "antiferromagnetic", "kind_of_order_is_decided_in_this_method": true, "net_moment_μB_per_formula_unit": 0.0, "dimensions_of_bonding": 3, "is_polar": false, "nearest_neighbours_Å": {"Mn–O": 1.91, "Ca–O": 2.25, "La–O": 2.39}, "neighbours": {"Ca": "6 O at 2.25 Å [CaO₆ octahedron, angles 84 to 96°]", "La": "9 O (3 at 2.39, 3 at 2.68 and 3 at 3.02 Å) [3 more O at 3.41 Å]", "Mn": "6 O at 1.91 Å [MnO₆ octahedron]", "O": "1 Mn at 1.91 Å, 1 Ca at 2.25 Å and 3 La (1 at 2.39, 1 at 2.68 and 1 at 3.02 Å)"}, "shortest_distances_of_other_pairs_Å": {"La–Mn": 3.27, "Ca–La": 3.48, "La–La": 3.91}, "lowest_mixture_of_other_formulas": [{"formula": "La2MnO5", "space_group": "P2_1/c", "share_of_atoms": 0.8, "formation_energy_eV_per_atom": -3.147, "structure_is_by_analogy": true}, {"formula": "CaO", "space_group": "Fm-3m", "share_of_atoms": 0.2, "formation_energy_eV_per_atom": -3.293, "structure_is_from": "the Materials Project"}], "energy_above_that_mixture_meV_per_atom": -12}, "structure": {"cell": {"a": 5.783, "c": 13.513}, "sites": [["Ca", "3a", 0, 0, 0], ["La", "6c", 0, 0, 0.2577], ["Mn", "3b", 0, 0, 0.5], ["O", "18f", 0.0385, 0.4309, 0.2478]], "relaxed_in": "r²SCAN+U (U = 1.7 eV on Mn)", "before_relaxation": {"source": "a calculated one from the Materials Project", "space_group": "R-3", "cell": {"a": 5.855, "c": 13.662}, "sites": [["Ca", "3a", 0, 0, 0], ["La", "6c", 0, 0, 0.2605], ["Mn", "3b", 0, 0, 0.5], ["O", "18f", 0.0399, 0.4259, 0.2488]]}}, "notes_on_the_results": {"notes": ["The crystal lies 13 meV per atom above another structure of this formula, one from our own calculations in space group P2_1/c. That structure has a formation energy of −3.201 eV per atom and 13.1 Å³ per atom, and is listed with 20 atoms in its primitive cell. On its own mesh of k-points, that structure's gap is 2.9 eV in r²SCAN+U (a full calculation may find another magnetic order, and a gap that differs by about 1 eV).", "Occupations of the d shells' natural orbitals, out of 1 for each spin, with U = 1.7 eV on Mn: Mn, majority 0.99 × 3, 0.48 × 2 and minority 0.33 × 2, 0.13, 0.12 × 2."]}, "run_times": {"relaxation_and_ground_state": ["The learned potential PET-OMat, first guess at the structure, which DFT may not use (10 atoms): 6 s on 4 vCPUs (Intel Xeon).", "r²SCAN+U single point, 3 runs (spin-polarised): from 11 s (10 atoms, 4×4×4 k-mesh, light settings) to 17 s (10 atoms, 4×4×4 k-mesh) on 4 vCPUs (AMD EPYC), summing to 40 s.", "r²SCAN+U single point, 5 runs (spin-polarised): from 8 s (20 atoms, 32 k-points, light settings) to 17 s (20 atoms, 162 k-points) on 16 vCPUs (AMD EPYC), summing to 56 s.", "r²SCAN+U relaxation (10 atoms, 4×4×4 k-mesh, spin-polarised, 6 steps): 19 s on 4 vCPUs (AMD EPYC).", "r²SCAN+U single point (10 atoms, 4×4×4 k-mesh, light settings): 6 s on 4 vCPUs (AMD EPYC).", "r²SCAN+U single point with band energies, 3 runs (20 atoms, 162 k-points, spin-polarised): from 26 s (bands at 30 k-points) to 51 s (bands at 147 k-points) on 16 vCPUs (AMD EPYC), summing to 1.9 min.", "Together these used 50 vCPU-minutes."]}}